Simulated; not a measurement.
{"material": "ScIr on AlN(000-1)", "family": "contacts to nitride semiconductors", "design": {"semiconductor": "AlN", "face": "(000-1)", "contact": "ScIr"}, "name": "ScIr on AlN(000-1)", "semiconductor": "AlN", "semiconductor_face": "(000-1)", "contact": "ScIr", "contact_structure": "relaxed from COD 1537629", "contact_space_group": "Pm-3m", "spin": "none, so any magnetic order is left out", "terminating_element": null, "segregated_element": null, "method": "Periodic cells of alternating semiconductor and contact, each with two interfaces and its own orientation of the contact, which takes the strain. The learned potential PET-MAD chose each cell's endings and arrangement. Our DFT code then relaxed all but the semiconductor's middle in r²SCAN (PAW, 480 eV). A barrier joins r²SCAN's Fermi level to the bulk's HSE06 band edges through the electrostatic potential in that middle, with spin–orbit coupling in the valence edge. It is the named face's, and the interface energy is the mean of that face's and the opposite one's. The interface energy is against the bulk semiconductor and the strained contact, whose strain energy is the learned potential's, at the chemical potentials given, which are in the middle of any range that is left free, and against the pure element for any added atoms. That with no reservoir has each cell at the potentials that favour it least, of those that the two crystals allow. A relaxation has settled once its forces are under 0.12 eV/Å and the next step promises under 0.03 eV, or once they are under 0.35 eV/Å and two steps have gained under 0.03 eV.", "check_against_measurements": {"summary": "This method failed its comparison with measurements on such contacts. Against published electron barriers of 13 contacts on GaN and AlN, it was 1.16 eV off (root mean square), though studies of n-type and p-type layers differ by more than that among themselves. Within one study, the difference between two contacts was 1.00 eV off, which is worse than the 0.42 eV of predicting none. AlGaN₂, BN, most compounds and interface energies are unchecked. That comparison came before the search was made to favour stoichiometric faces, and a rerun of most of its cases was still worse than predicting none. The calculated gaps of GaN and AlN are 3.15 and 5.61 eV, against a measured 3.43 (Liu et al., MRS Proceedings) and 6.02 (Physical Review B 82, 075208, 2010). So these values are this method's, and aren't known to be a real contact's.", "properties": {}}, "notes": ["on this polar face the barrier is rough, as the potential's slope in the semiconductor's middle is followed in a straight line to the face", "every interface is clean and at 0 K; the search lets the outer 3 to 4 Å of each crystal mix, which for a reactive metal can take up most or all of the contact, as that may be only 11 Å thick", "the search is short and can miss the lowest arrangement, and the barriers have no image lowering or band bending", "the k-mesh is shifted to leave out the zone's centre, so states at a band's very edge aren't sampled; a negative barrier means that the Fermi level lies in the band, and its size is rough", "VASP supplied the band edges' small steps from the k-mesh to the true extrema, and the spin–orbit shift", "in choosing the cells, any more or less N than a stoichiometric face has was priced at whichever end of the semiconductor's range of chemical potentials favours it least", "the search could add or remove outer atoms, so the element that meets the contact needn't be the one that usually ends this face"], "electron_barrier_eV": 2.67, "hole_barrier_eV": 2.94, "hse06_band_gap_eV": 5.61, "interface_energy_J_per_m2": 2.17, "interface_energy_with_no_reservoir_J_per_m2": 2.65, "values_are": "means over the cells", "cells_without_a_result": 0, "barrier_standard_error_eV": 0.25, "barrier_standard_error_is": "from these cells' scatter", "chemical_potentials_against_the_elements_eV": {"Al": -1.63, "N": -1.63, "Sc": -1.14, "Ir": -1.14}, "cells": [{"contact_face": "(110)", "contact_strains_percent": [5.8, -5.2], "area_angstrom2": 58.5, "formula": "Al63Ir21N63Sc24", "electron_barrier_eV": 2.42, "hole_barrier_eV": 3.19, "interface_energy_J_per_m2": 1.98, "rough_electron_barrier_at_the_opposite_face_eV": 2.89, "k_mesh": [6, 4, 1], "largest_force_eV_per_angstrom": 0.031, "relaxation_settled": true, "thickest_mixed_layer_angstrom": 0.0, "contact_atoms": 45, "contact_atoms_over_3.6_angstrom_from_the_semiconductors": 32, "structure_from_the_learned_potential": {"lattice_angstrom": [[4.659, 2.69, 0.0], [-7.765, 8.069, 0.0], [-0.531, -1.649, 36.31]], "species": ["Sc", "Ir", "Sc", "Sc", "Ir", "Ir", "Sc", "Ir", "Sc", "Ir", "Ir", "Sc", "Sc", "Sc", "Ir", "Ir", "Al", "Al", "Al", "Al", "Al", "Al", "Al", "N", "N", "N", "N", "N", "N", "N", "Al", "Al", "Al", "Al", "Al", "Al", "Al", "N", "N", "N", "N", "N", "N", "N", "Al", "Al", "Al", "Al", "Al", "Al", "Al", "N", "N", "N", "N", "N", "N", "N", "Al", "Al", "Al", "Al", "Al", "Al", "Al", "N", "N", "N", "N", "N", "N", "N", "Al", "Al", "Al", "Al", "Al", "Al", "Al", "N", "N", "N", "N", "N", "N", "N", "Al", "Al", "Al", "Al", "Al", "Al", "Al", "N", "N", "N", "N", "N", "N", "N", "Al", "Al", "Al", "Al", "Al", "Al", "Al", "N", "N", "N", "N", "N", "N", "N", "Al", "Al", "Al", "Al", "Al", "Al", "Al", "N", "N", "N", "N", "N", "N", "N", "Al", "Al", "Al", "Al", "Al", "Al", "Al", "N", "N", "N", "N", "N", "N", "N", "Sc", "Sc", "Sc", "Sc", "Ir", "Ir", "Ir", "Sc", "Ir", "Ir", "Sc", "Sc", "Sc", "Ir", "Ir", "Ir", "Ir", "Sc", "Sc", "Sc", "Sc", "Ir", "Ir", "Ir", "Ir", "Sc", "Sc", "Sc", "Sc"], "cartesian_positions_angstrom": [[-3.104, 5.308, -15.026], [0.754, 1.253, -15.115], [3.082, 2.58, -15.071], [-0.001, 3.978, -15.052], [-2.328, 2.635, -15.083], [-3.92, 7.958, -15.03], [-6.225, 6.612, -14.998], [-0.761, 6.641, -14.975], [-0.748, 1.86, -12.87], [1.542, 3.336, -12.905], [-3.239, 9.949, -12.864], [-2.435, 7.201, -12.789], [0.966, 6.105, -12.748], [-5.627, 8.734, -12.727], [-1.249, 4.557, -12.653], [-4.938, 6.088, -12.572], [1.553, 2.755, -10.399], [-3.091, 10.704, -10.395], [-3.153, 5.379, -10.334], [-0.189, 5.266, -10.267], [-1.608, 2.778, -10.234], [-1.419, 8.149, -10.189], [-4.527, 7.985, -10.166], [-6.133, 8.955, -9.84], [-3.252, 3.558, -9.761], [3.138, 3.621, -9.755], [-1.627, 6.314, -9.666], [-3.029, 8.968, -9.626], [-0.01, 3.538, -9.598], [-4.581, 6.267, -9.485], [1.571, 0.906, -7.829], [3.116, 3.59, -7.814], [-3.153, 3.58, -7.774], [-1.582, 6.28, -7.736], [-3.08, 8.979, -7.723], [-0.0, 3.569, -7.722], [-4.639, 6.271, -7.628], [0.02, 0.027, -7.212], [1.576, 2.68, -7.208], [-1.587, 2.685, -7.207], [-0.025, 5.375, -7.179], [-4.656, 8.096, -7.173], [-3.093, 5.347, -7.136], [-1.554, 8.062, -7.132], [-4.662, 8.088, -5.259], [-3.096, 5.364, -5.24], [-1.558, 8.066, -5.238], [-1.563, 2.682, -5.282], [-0.003, 5.376, -5.266], [0.006, 0.016, -5.284], [1.563, 2.685, -5.286], [1.551, 0.902, -4.683], [-4.655, 6.282, -4.691], [-3.107, 8.98, -4.687], [-3.109, 3.574, -4.678], [-1.551, 6.272, -4.672], [3.107, 3.584, -4.695], [-0.002, 3.577, -4.706], [1.553, 0.897, -2.781], [-4.659, 6.276, -2.781], [-3.106, 8.966, -2.781], [-3.106, 3.586, -2.781], [-1.553, 6.276, -2.781], [3.106, 3.586, -2.781], [0.0, 3.586, -2.781], [-4.659, 8.069, -2.193], [-3.106, 5.38, -2.193], [-1.553, 8.069, -2.193], [-1.553, 2.69, -2.193], [0.0, 5.38, -2.193], [0.0, 0.0, -2.193], [1.553, 2.69, -2.193], [-4.659, 8.069, -0.294], [-3.106, 5.38, -0.294], [-1.553, 8.069, -0.294], [-1.553, 2.69, -0.294], [0.0, 5.38, -0.294], [0.0, 0.0, -0.294], [1.553, 2.69, -0.294], [1.553, 0.897, 0.294], [-4.659, 6.276, 0.294], [-3.106, 8.966, 0.294], [-3.106, 3.586, 0.294], [-1.553, 6.276, 0.294], [3.106, 3.586, 0.294], [0.0, 3.586, 0.294], [1.553, 0.897, 2.193], [-4.659, 6.276, 2.193], [-3.106, 8.966, 2.193], [-3.106, 3.586, 2.193], [-1.553, 6.276, 2.193], [3.106, 3.586, 2.193], [0.0, 3.586, 2.193], [-4.659, 8.069, 2.781], [-3.106, 5.38, 2.781], [-1.553, 8.069, 2.781], [-1.553, 2.69, 2.781], [0.0, 5.38, 2.781], [0.0, 0.0, 2.781], [1.553, 2.69, 2.781], [-4.662, 8.075, 4.672], [-3.104, 5.375, 4.67], [-1.553, 8.068, 4.671], [-1.552, 2.688, 4.681], [0.001, 5.376, 4.672], [0.002, 0.006, 4.668], [1.556, 2.69, 4.676], [1.548, 0.902, 5.296], [-4.656, 6.279, 5.262], [-3.108, 8.975, 5.269], [-3.109, 3.581, 5.286], [-1.552, 6.272, 5.272], [3.11, 3.58, 5.292], [0.004, 3.582, 5.287], [-4.65, 6.278, 7.137], [-3.109, 8.986, 7.145], [-1.558, 6.262, 7.156], [0.009, 3.584, 7.176], [-3.125, 3.58, 7.178], [3.123, 3.574, 7.181], [1.547, 0.911, 7.189], [-1.56, 8.078, 7.713], [-4.655, 8.077, 7.75], [-1.552, 2.68, 7.762], [-3.112, 5.378, 7.767], [-0.019, 5.363, 7.797], [1.569, 2.706, 7.825], [-7.75, 8.065, 7.84], [-1.559, 8.089, 9.558], [-4.644, 8.041, 9.609], [-1.595, 2.695, 9.616], [-3.109, 5.39, 9.666], [-0.064, 5.346, 9.7], [1.601, 2.748, 9.721], [-7.699, 8.04, 9.756], [-4.695, 6.271, 10.195], [-3.138, 3.562, 10.228], [-1.574, 6.332, 10.289], [-0.029, 3.526, 10.358], [1.605, 0.947, 10.363], [-3.12, 8.915, 10.388], [3.193, 3.61, 10.424], [-0.364, 2.097, 11.966], [-4.881, 9.19, 12.078], [-2.182, 7.434, 12.086], [-3.538, 3.807, 12.251], [-4.492, 6.308, 12.354], [1.046, 1.656, 14.307], [-2.025, 2.953, 14.319], [-6.093, 7.037, 14.374], [-3.71, 8.324, 14.455], [-0.543, 7.03, 14.462], [0.257, 4.32, 14.429], [3.342, 3.015, 14.521], [-2.837, 5.658, 14.552], [1.796, 3.665, 16.716], [-2.906, 10.371, 16.72], [-1.272, 4.985, 16.734], [-4.44, 6.333, 16.751], [-0.524, 2.32, 16.724], [-5.228, 8.996, 16.71], [1.032, 6.343, 16.725], [-2.099, 7.69, 16.726], [1.004, 1.626, 18.955], [-3.654, 8.349, 18.976], [-2.087, 3.003, 18.986], [-0.536, 6.989, 19.008], [3.331, 2.977, 18.979], [-5.974, 6.98, 18.994], [0.245, 4.334, 19.005], [-2.875, 5.674, 19.011]]}, "structure_relaxed_in_r2scan": {"lattice_angstrom": [[4.659, 2.69, 0.0], [-7.765, 8.069, 0.0], [-0.55, -1.622, 36.268]], "species": ["Sc", "Ir", "Sc", "Sc", "Ir", "Ir", "Sc", "Ir", "Sc", "Ir", "Ir", "Sc", "Sc", "Sc", "Ir", "Ir", "Al", "Al", "Al", "Al", "Al", "Al", "Al", "N", "N", "N", "N", "N", "N", "N", "Al", "Al", "Al", "Al", "Al", "Al", "Al", "N", "N", "N", "N", "N", "N", "N", "Al", "Al", "Al", "Al", "Al", "Al", "Al", "N", "N", "N", "N", "N", "N", "N", "Al", "Al", "Al", "Al", "Al", "Al", "Al", "N", "N", "N", "N", "N", "N", "N", "Al", "Al", "Al", "Al", "Al", "Al", "Al", "N", "N", "N", "N", "N", "N", "N", "Al", "Al", "Al", "Al", "Al", "Al", "Al", "N", "N", "N", "N", "N", "N", "N", "Al", "Al", "Al", "Al", "Al", "Al", "Al", "N", "N", "N", "N", "N", "N", "N", "Al", "Al", "Al", "Al", "Al", "Al", "Al", "N", "N", "N", "N", "N", "N", "N", "Al", "Al", "Al", "Al", "Al", "Al", "Al", "N", "N", "N", "N", "N", "N", "N", "Sc", "Sc", "Sc", "Sc", "Ir", "Ir", "Ir", "Sc", "Ir", "Ir", "Sc", "Sc", "Sc", "Ir", "Ir", "Ir", "Ir", "Sc", "Sc", "Sc", "Sc", "Ir", "Ir", "Ir", "Ir", "Sc", "Sc", "Sc", "Sc"], "cartesian_positions_angstrom": [[-3.081, 5.297, -15.019], [0.756, 1.23, -15.13], [3.081, 2.562, -15.088], [0.008, 3.971, -15.057], [-2.313, 2.614, -15.084], [-3.909, 7.948, -15.028], [-6.22, 6.602, -15.025], [-0.74, 6.635, -14.984], [-0.74, 1.855, -12.877], [1.555, 3.291, -12.905], [-3.228, 9.95, -12.87], [-2.35, 7.232, -12.788], [0.961, 6.046, -12.749], [-5.615, 8.689, -12.738], [-1.27, 4.546, -12.674], [-4.777, 6.028, -12.634], [1.553, 2.752, -10.414], [-3.085, 10.704, -10.402], [-3.184, 5.389, -10.346], [-0.203, 5.271, -10.282], [-1.612, 2.777, -10.266], [-1.407, 8.137, -10.186], [-4.517, 7.982, -10.167], [-6.129, 8.954, -9.821], [-3.247, 3.564, -9.757], [3.142, 3.62, -9.753], [-1.639, 6.305, -9.658], [-3.021, 8.963, -9.623], [-0.016, 3.54, -9.609], [-4.596, 6.275, -9.464], [1.574, 0.905, -7.845], [3.117, 3.593, -7.832], [-3.154, 3.58, -7.797], [-1.588, 6.278, -7.748], [-3.08, 8.979, -7.735], [-0.004, 3.57, -7.747], [-4.644, 6.273, -7.632], [0.02, 0.029, -7.205], [1.573, 2.683, -7.206], [-1.587, 2.687, -7.202], [-0.026, 5.376, -7.177], [-4.654, 8.099, -7.158], [-3.098, 5.346, -7.128], [-1.558, 8.059, -7.121], [-4.663, 8.09, -5.262], [-3.098, 5.363, -5.246], [-1.56, 8.065, -5.24], [-1.566, 2.684, -5.292], [-0.005, 5.376, -5.275], [0.005, 0.017, -5.291], [1.561, 2.686, -5.295], [1.55, 0.904, -4.676], [-4.655, 6.283, -4.682], [-3.107, 8.982, -4.677], [-3.111, 3.573, -4.672], [-1.552, 6.272, -4.665], [3.106, 3.586, -4.689], [-0.003, 3.578, -4.698], [1.553, 0.897, -2.781], [-4.659, 6.276, -2.781], [-3.106, 8.966, -2.781], [-3.106, 3.586, -2.781], [-1.553, 6.276, -2.781], [3.106, 3.586, -2.781], [0.0, 3.586, -2.781], [-4.659, 8.069, -2.193], [-3.106, 5.38, -2.193], [-1.553, 8.069, -2.193], [-1.553, 2.69, -2.193], [0.0, 5.38, -2.193], [0.0, 0.0, -2.193], [1.553, 2.69, -2.193], [-4.659, 8.069, -0.294], [-3.106, 5.38, -0.294], [-1.553, 8.069, -0.294], [-1.553, 2.69, -0.294], [0.0, 5.38, -0.294], [0.0, 0.0, -0.294], [1.553, 2.69, -0.294], [1.553, 0.897, 0.294], [-4.659, 6.276, 0.294], [-3.106, 8.966, 0.294], [-3.106, 3.586, 0.294], [-1.553, 6.276, 0.294], [3.106, 3.586, 0.294], [0.0, 3.586, 0.294], [1.553, 0.897, 2.193], [-4.659, 6.276, 2.193], [-3.106, 8.966, 2.193], [-3.106, 3.586, 2.193], [-1.553, 6.276, 2.193], [3.106, 3.586, 2.193], [0.0, 3.586, 2.193], [-4.659, 8.069, 2.781], [-3.106, 5.38, 2.781], [-1.553, 8.069, 2.781], [-1.553, 2.69, 2.781], [0.0, 5.38, 2.781], [0.0, 0.0, 2.781], [1.553, 2.69, 2.781], [-4.663, 8.076, 4.679], [-3.105, 5.374, 4.676], [-1.554, 8.068, 4.678], [-1.552, 2.686, 4.689], [0.001, 5.373, 4.678], [0.002, 0.006, 4.675], [1.555, 2.691, 4.683], [1.548, 0.903, 5.286], [-4.655, 6.279, 5.251], [-3.108, 8.976, 5.257], [-3.109, 3.58, 5.275], [-1.551, 6.27, 5.259], [3.11, 3.58, 5.285], [0.004, 3.582, 5.282], [-4.651, 6.279, 7.138], [-3.109, 8.988, 7.147], [-1.556, 6.26, 7.154], [0.01, 3.582, 7.186], [-3.124, 3.575, 7.179], [3.123, 3.573, 7.19], [1.548, 0.912, 7.195], [-1.56, 8.073, 7.684], [-4.654, 8.077, 7.725], [-1.555, 2.68, 7.747], [-3.11, 5.375, 7.736], [-0.018, 5.364, 7.781], [1.57, 2.705, 7.811], [-7.748, 8.066, 7.819], [-1.562, 8.084, 9.541], [-4.634, 8.046, 9.601], [-1.594, 2.693, 9.617], [-3.113, 5.385, 9.643], [-0.067, 5.344, 9.706], [1.6, 2.747, 9.734], [-7.702, 8.043, 9.763], [-4.693, 6.268, 10.137], [-3.141, 3.571, 10.211], [-1.59, 6.327, 10.245], [-0.033, 3.531, 10.326], [1.616, 0.938, 10.323], [-3.109, 8.91, 10.327], [3.192, 3.614, 10.389], [-0.399, 2.13, 11.988], [-4.925, 9.15, 12.091], [-2.184, 7.421, 12.073], [-3.524, 3.841, 12.253], [-4.506, 6.32, 12.277], [1.036, 1.648, 14.285], [-2.037, 2.972, 14.314], [-6.102, 7.034, 14.352], [-3.707, 8.322, 14.431], [-0.542, 7.038, 14.44], [0.244, 4.344, 14.388], [3.327, 3.012, 14.484], [-2.848, 5.684, 14.547], [1.786, 3.671, 16.67], [-2.916, 10.375, 16.678], [-1.278, 4.998, 16.696], [-4.454, 6.341, 16.721], [-0.533, 2.331, 16.678], [-5.242, 9.011, 16.673], [1.03, 6.35, 16.703], [-2.11, 7.699, 16.706], [0.988, 1.642, 18.916], [-3.674, 8.352, 18.939], [-2.086, 3.004, 18.951], [-0.537, 7.008, 18.978], [3.317, 2.99, 18.933], [-5.993, 6.993, 18.952], [0.239, 4.348, 18.964], [-2.874, 5.679, 18.973]]}}, {"contact_face": "(111)", "contact_strains_percent": [2.6, 2.6], "area_angstrom2": 75.2, "formula": "Al81Ir25N81Sc29", "electron_barrier_eV": 2.93, "hole_barrier_eV": 2.68, "interface_energy_J_per_m2": 2.37, "rough_electron_barrier_at_the_opposite_face_eV": 1.98, "k_mesh": [4, 4, 1], "largest_force_eV_per_angstrom": 0.119, "relaxation_settled": true, "thickest_mixed_layer_angstrom": 0.0, "contact_atoms": 54, "contact_atoms_over_3.6_angstrom_from_the_semiconductors": 38, "structure_from_the_learned_potential": {"lattice_angstrom": [[9.318, 0.0, 0.0], [4.659, 8.069, 0.0], [-0.8, -2.542, 35.815]], "species": ["Sc", "Sc", "Sc", "Sc", "Ir", "Ir", "Ir", "Ir", "Sc", "Sc", "Sc", "Sc", "Ir", "Al", "Al", "Al", "Al", "Al", "Al", "Al", "Al", "Al", "N", "N", "N", "N", "N", "N", "N", "N", "N", "Al", "Al", "Al", "Al", "Al", "Al", "Al", "Al", "Al", "N", "N", "N", "N", "N", "N", "N", "N", "N", "Al", "Al", "Al", "Al", "Al", "Al", "Al", "Al", "Al", "N", "N", "N", "N", "N", "N", "N", "N", "N", "Al", "Al", "Al", "Al", "Al", "Al", "Al", "Al", "Al", "N", "N", "N", "N", "N", "N", "N", "N", "N", "Al", "Al", "Al", "Al", "Al", "Al", "Al", "Al", "Al", "N", "N", "N", "N", "N", "N", "N", "N", "N", "Al", "Al", "Al", "Al", "Al", "Al", "Al", "Al", "Al", "N", "N", "N", "N", "N", "N", "N", "N", "N", "Al", "Al", "Al", "Al", "Al", "Al", "Al", "Al", "Al", "N", "N", "N", "N", "N", "N", "N", "N", "N", "Al", "Al", "Al", "Al", "Al", "Al", "Al", "Al", "Al", "N", "N", "N", "N", "N", "N", "N", "N", "N", "Al", "Al", "Al", "Al", "Al", "Al", "Al", "Al", "Al", "N", "N", "N", "N", "N", "N", "N", "N", "N", "Sc", "Sc", "Sc", "Sc", "Sc", "Ir", "Ir", "Ir", "Ir", "Sc", "Sc", "Sc", "Sc", "Ir", "Ir", "Ir", "Ir", "Sc", "Sc", "Sc", "Sc", "Ir", "Ir", "Ir", "Ir", "Sc", "Sc", "Sc", "Sc", "Ir", "Ir", "Ir", "Ir", "Sc", "Sc", "Sc", "Sc", "Ir", "Ir", "Ir", "Ir"], "cartesian_positions_angstrom": [[6.217, 1.785, -14.317], [3.905, 5.828, -14.083], [1.562, 1.767, -14.088], [8.534, 5.83, -14.085], [8.609, 0.406, -13.161], [3.825, 0.408, -13.167], [6.216, 4.549, -13.163], [10.871, 4.484, -12.881], [6.219, 7.168, -12.484], [3.915, 3.113, -12.5], [10.875, 7.206, -12.501], [8.52, 3.111, -12.495], [6.215, 1.79, -11.854], [9.359, 5.357, -10.445], [12.388, 5.356, -10.446], [10.874, 2.733, -10.439], [6.213, 5.213, -10.408], [9.179, 0.081, -10.405], [3.252, 0.084, -10.408], [6.215, 0.141, -9.91], [7.644, 2.618, -9.91], [4.783, 2.618, -9.908], [4.663, 6.277, -9.864], [7.763, 6.277, -9.867], [1.555, 0.893, -9.863], [10.873, 6.328, -9.776], [9.274, 3.56, -9.775], [3.153, 3.56, -9.773], [6.213, 3.654, -9.395], [4.602, 0.862, -9.395], [7.828, 0.861, -9.395], [4.674, 6.285, -7.856], [7.749, 6.285, -7.858], [1.554, 0.878, -7.856], [10.871, 6.268, -7.778], [9.325, 3.591, -7.778], [3.1, 3.591, -7.777], [6.213, 3.634, -7.552], [7.808, 0.872, -7.552], [4.619, 0.872, -7.552], [9.308, 5.385, -7.247], [3.116, 5.385, -7.246], [1.554, 2.678, -7.247], [4.714, 8.038, -7.165], [6.212, 5.441, -7.166], [7.712, 8.038, -7.166], [4.632, 2.705, -7.132], [10.872, 8.037, -7.132], [7.793, 2.705, -7.132], [0.031, -0.018, -5.26], [10.872, 2.684, -5.291], [12.43, 5.382, -5.29], [7.736, 8.052, -5.26], [4.641, 2.7, -5.226], [6.213, 5.414, -5.26], [10.872, 8.047, -5.225], [7.785, 2.7, -5.225], [9.313, 5.382, -5.291], [7.775, 0.89, -4.704], [9.334, 3.595, -4.697], [10.871, 6.258, -4.697], [1.553, 0.905, -4.681], [3.091, 3.594, -4.697], [4.651, 6.271, -4.681], [4.649, 0.89, -4.705], [6.212, 3.597, -4.704], [7.773, 6.271, -4.681], [7.765, 0.897, -2.781], [9.318, 3.586, -2.781], [10.871, 6.276, -2.781], [1.553, 0.897, -2.781], [3.106, 3.586, -2.781], [4.659, 6.276, -2.781], [4.659, 0.897, -2.781], [6.212, 3.586, -2.781], [7.765, 6.276, -2.781], [0.0, 0.0, -2.193], [10.871, 2.69, -2.193], [12.424, 5.38, -2.193], [7.765, 8.069, -2.193], [4.659, 2.69, -2.193], [6.212, 5.38, -2.193], [10.871, 8.069, -2.193], [7.765, 2.69, -2.193], [9.318, 5.38, -2.193], [0.0, 0.0, -0.294], [10.871, 2.69, -0.294], [12.424, 5.38, -0.294], [7.765, 8.069, -0.294], [4.659, 2.69, -0.294], [6.212, 5.38, -0.294], [10.871, 8.069, -0.294], [7.765, 2.69, -0.294], [9.318, 5.38, -0.294], [7.765, 0.897, 0.294], [9.318, 3.586, 0.294], [10.871, 6.276, 0.294], [1.553, 0.897, 0.294], [3.106, 3.586, 0.294], [4.659, 6.276, 0.294], [4.659, 0.897, 0.294], [6.212, 3.586, 0.294], [7.765, 6.276, 0.294], [7.765, 0.897, 2.193], [9.318, 3.586, 2.193], [10.871, 6.276, 2.193], [1.553, 0.897, 2.193], [3.106, 3.586, 2.193], [4.659, 6.276, 2.193], [4.659, 0.897, 2.193], [6.212, 3.586, 2.193], [7.765, 6.276, 2.193], [0.0, 0.0, 2.781], [10.871, 2.69, 2.781], [12.424, 5.38, 2.781], [7.765, 8.069, 2.781], [4.659, 2.69, 2.781], [6.212, 5.38, 2.781], [10.871, 8.069, 2.781], [7.765, 2.69, 2.781], [9.318, 5.38, 2.781], [-0.006, -0.004, 4.677], [10.871, 2.691, 4.675], [12.428, 5.38, 4.676], [7.763, 8.073, 4.67], [4.664, 2.696, 4.675], [6.205, 5.377, 4.678], [10.883, 8.072, 4.678], [7.762, 2.684, 4.672], [9.323, 5.378, 4.673], [7.772, 0.901, 5.312], [9.309, 3.578, 5.264], [10.88, 6.279, 5.279], [1.541, 0.894, 5.266], [3.109, 3.589, 5.287], [4.653, 6.276, 5.304], [4.667, 0.9, 5.261], [6.217, 3.583, 5.293], [7.762, 6.274, 5.243], [7.758, 6.27, 7.109], [4.673, 0.908, 7.134], [9.291, 3.566, 7.143], [1.519, 0.893, 7.146], [10.89, 6.274, 7.166], [3.108, 3.594, 7.18], [6.232, 3.581, 7.192], [4.645, 6.276, 7.211], [7.79, 0.914, 7.222], [3.103, 0.008, 7.664], [9.317, 5.37, 7.679], [10.857, 2.692, 7.728], [6.222, 5.385, 7.759], [6.216, 0.01, 7.778], [4.668, 2.684, 7.783], [12.413, 5.371, 7.848], [4.665, 8.056, 7.859], [7.766, 2.697, 7.874], [7.691, 8.065, 9.489], [9.3, 5.324, 9.518], [10.807, 2.705, 9.585], [6.285, 0.04, 9.636], [6.256, 5.408, 9.639], [4.711, 2.713, 9.657], [12.4, 5.357, 9.783], [4.698, 8.02, 9.823], [7.764, 2.732, 9.871], [7.832, 6.319, 10.176], [1.613, 0.941, 10.263], [10.768, 6.289, 10.284], [4.585, 0.869, 10.32], [9.368, 3.642, 10.319], [3.09, 3.483, 10.328], [6.162, 3.661, 10.371], [7.778, 0.881, 10.389], [4.683, 6.173, 10.396], [9.271, 7.155, 11.523], [2.978, 1.772, 11.715], [5.158, 4.708, 12.124], [10.084, 4.276, 12.354], [7.798, 0.636, 12.531], [5.323, 7.32, 13.626], [7.831, 3.232, 13.616], [3.088, 3.402, 13.638], [10.137, 7.245, 13.782], [7.714, 5.962, 14.288], [5.385, 1.948, 14.301], [12.425, 5.975, 14.374], [10.119, 1.881, 14.402], [5.439, 4.599, 15.191], [10.072, 4.617, 15.269], [3.118, 0.583, 15.248], [7.717, 0.604, 15.323], [5.427, 7.297, 16.169], [3.096, 3.266, 16.204], [10.057, 7.314, 16.25], [7.751, 3.278, 16.164], [7.735, 5.954, 17.092], [5.429, 1.945, 17.105], [12.414, 5.962, 17.137], [10.078, 1.928, 17.153], [7.762, 0.594, 17.993], [10.075, 4.605, 17.973], [3.075, 0.589, 17.961], [5.424, 4.619, 17.95], [5.42, 7.316, 18.971], [3.089, 3.273, 18.972], [10.073, 7.313, 18.891], [7.755, 3.275, 18.974], [5.418, 1.955, 19.827], [7.728, 5.954, 19.822], [10.082, 1.93, 19.902], [12.429, 5.953, 19.834], [7.768, 0.601, 20.73], [10.078, 4.601, 20.721], [3.07, 0.6, 20.72], [5.419, 4.623, 20.734]]}, "structure_relaxed_in_r2scan": {"lattice_angstrom": [[9.318, 0.0, 0.0], [4.659, 8.069, 0.0], [-0.825, -2.552, 35.763]], "species": ["Sc", "Sc", "Sc", "Sc", "Ir", "Ir", "Ir", "Ir", "Sc", "Sc", "Sc", "Sc", "Ir", "Al", "Al", "Al", "Al", "Al", "Al", "Al", "Al", "Al", "N", "N", "N", "N", "N", "N", "N", "N", "N", "Al", "Al", "Al", "Al", "Al", "Al", "Al", "Al", "Al", "N", "N", "N", "N", "N", "N", "N", "N", "N", "Al", "Al", "Al", "Al", "Al", "Al", "Al", "Al", "Al", "N", "N", "N", "N", "N", "N", "N", "N", "N", "Al", "Al", "Al", "Al", "Al", "Al", "Al", "Al", "Al", "N", "N", "N", "N", "N", "N", "N", "N", "N", "Al", "Al", "Al", "Al", "Al", "Al", "Al", "Al", "Al", "N", "N", "N", "N", "N", "N", "N", "N", "N", "Al", "Al", "Al", "Al", "Al", "Al", "Al", "Al", "Al", "N", "N", "N", "N", "N", "N", "N", "N", "N", "Al", "Al", "Al", "Al", "Al", "Al", "Al", "Al", "Al", "N", "N", "N", "N", "N", "N", "N", "N", "N", "Al", "Al", "Al", "Al", "Al", "Al", "Al", "Al", "Al", "N", "N", "N", "N", "N", "N", "N", "N", "N", "Al", "Al", "Al", "Al", "Al", "Al", "Al", "Al", "Al", "N", "N", "N", "N", "N", "N", "N", "N", "N", "Sc", "Sc", "Sc", "Sc", "Sc", "Ir", "Ir", "Ir", "Ir", "Sc", "Sc", "Sc", "Sc", "Ir", "Ir", "Ir", "Ir", "Sc", "Sc", "Sc", "Sc", "Ir", "Ir", "Ir", "Ir", "Sc", "Sc", "Sc", "Sc", "Ir", "Ir", "Ir", "Ir", "Sc", "Sc", "Sc", "Sc", "Ir", "Ir", "Ir", "Ir"], "cartesian_positions_angstrom": [[6.224, 1.791, -14.304], [3.914, 5.842, -14.056], [1.563, 1.768, -14.062], [8.529, 5.839, -14.059], [8.609, 0.413, -13.08], [3.83, 0.413, -13.077], [6.222, 4.554, -13.075], [10.872, 4.482, -12.912], [6.22, 7.177, -12.452], [3.906, 3.131, -12.494], [10.88, 7.189, -12.485], [8.536, 3.124, -12.483], [6.209, 1.79, -11.866], [9.344, 5.367, -10.493], [12.403, 5.366, -10.493], [10.876, 2.718, -10.492], [6.209, 5.219, -10.401], [9.177, 0.078, -10.403], [3.248, 0.081, -10.4], [6.207, 0.155, -9.95], [7.627, 2.612, -9.949], [4.791, 2.61, -9.953], [4.668, 6.282, -9.834], [7.758, 6.28, -9.839], [1.554, 0.887, -9.84], [10.872, 6.333, -9.794], [9.268, 3.556, -9.799], [3.156, 3.559, -9.791], [6.21, 3.65, -9.392], [4.601, 0.865, -9.386], [7.819, 0.864, -9.394], [4.672, 6.284, -7.872], [7.75, 6.284, -7.873], [1.553, 0.88, -7.874], [10.872, 6.272, -7.822], [9.321, 3.588, -7.823], [3.103, 3.59, -7.82], [6.211, 3.63, -7.568], [7.802, 0.874, -7.569], [4.621, 0.875, -7.564], [9.313, 5.383, -7.25], [3.111, 5.383, -7.246], [1.553, 2.684, -7.25], [4.71, 8.04, -7.158], [6.211, 5.439, -7.157], [7.712, 8.039, -7.157], [4.63, 2.707, -7.118], [10.871, 8.036, -7.119], [7.793, 2.706, -7.122], [0.029, -0.016, -5.269], [10.871, 2.686, -5.31], [12.426, 5.381, -5.309], [7.735, 8.052, -5.268], [4.638, 2.702, -5.232], [6.212, 5.413, -5.269], [10.871, 8.045, -5.232], [7.785, 2.702, -5.234], [9.315, 5.381, -5.31], [7.774, 0.892, -4.689], [9.335, 3.596, -4.688], [10.87, 6.257, -4.688], [1.553, 0.907, -4.675], [3.089, 3.596, -4.687], [4.65, 6.271, -4.675], [4.649, 0.891, -4.689], [6.212, 3.597, -4.689], [7.774, 6.271, -4.675], [7.765, 0.897, -2.781], [9.318, 3.586, -2.781], [10.871, 6.276, -2.781], [1.553, 0.897, -2.781], [3.106, 3.586, -2.781], [4.659, 6.276, -2.781], [4.659, 0.897, -2.781], [6.212, 3.586, -2.781], [7.765, 6.276, -2.781], [0.0, 0.0, -2.193], [10.871, 2.69, -2.193], [12.424, 5.38, -2.193], [7.765, 8.069, -2.193], [4.659, 2.69, -2.193], [6.212, 5.38, -2.193], [10.871, 8.069, -2.193], [7.765, 2.69, -2.193], [9.318, 5.38, -2.193], [0.0, 0.0, -0.294], [10.871, 2.69, -0.294], [12.424, 5.38, -0.294], [7.765, 8.069, -0.294], [4.659, 2.69, -0.294], [6.212, 5.38, -0.294], [10.871, 8.069, -0.294], [7.765, 2.69, -0.294], [9.318, 5.38, -0.294], [7.765, 0.897, 0.294], [9.318, 3.586, 0.294], [10.871, 6.276, 0.294], [1.553, 0.897, 0.294], [3.106, 3.586, 0.294], [4.659, 6.276, 0.294], [4.659, 0.897, 0.294], [6.212, 3.586, 0.294], [7.765, 6.276, 0.294], [7.765, 0.897, 2.193], [9.318, 3.586, 2.193], [10.871, 6.276, 2.193], [1.553, 0.897, 2.193], [3.106, 3.586, 2.193], [4.659, 6.276, 2.193], [4.659, 0.897, 2.193], [6.212, 3.586, 2.193], [7.765, 6.276, 2.193], [0.0, 0.0, 2.781], [10.871, 2.69, 2.781], [12.424, 5.38, 2.781], [7.765, 8.069, 2.781], [4.659, 2.69, 2.781], [6.212, 5.38, 2.781], [10.871, 8.069, 2.781], [7.765, 2.69, 2.781], [9.318, 5.38, 2.781], [-0.006, -0.005, 4.687], [10.872, 2.69, 4.685], [12.429, 5.38, 4.686], [7.763, 8.073, 4.681], [4.663, 2.696, 4.684], [6.204, 5.377, 4.689], [10.883, 8.072, 4.686], [7.761, 2.685, 4.681], [9.323, 5.379, 4.683], [7.772, 0.9, 5.297], [9.31, 3.58, 5.25], [10.881, 6.28, 5.268], [1.542, 0.895, 5.255], [3.11, 3.59, 5.277], [4.654, 6.277, 5.295], [4.668, 0.901, 5.25], [6.217, 3.584, 5.282], [7.763, 6.275, 5.234], [7.76, 6.27, 7.118], [4.674, 0.908, 7.137], [9.293, 3.566, 7.145], [1.52, 0.894, 7.152], [10.893, 6.274, 7.172], [3.11, 3.595, 7.188], [6.232, 3.582, 7.2], [4.648, 6.275, 7.222], [7.792, 0.915, 7.222], [3.106, 0.01, 7.643], [9.319, 5.37, 7.658], [10.858, 2.693, 7.705], [6.226, 5.386, 7.739], [6.218, 0.011, 7.755], [4.668, 2.682, 7.759], [12.414, 5.372, 7.823], [4.664, 8.06, 7.833], [7.769, 2.698, 7.844], [7.695, 8.067, 9.48], [9.305, 5.321, 9.51], [10.814, 2.708, 9.58], [6.286, 0.042, 9.627], [6.254, 5.412, 9.644], [4.704, 2.71, 9.656], [12.407, 5.353, 9.789], [4.702, 8.02, 9.821], [7.76, 2.732, 9.864], [7.838, 6.321, 10.138], [1.613, 0.942, 10.222], [10.777, 6.289, 10.246], [4.587, 0.863, 10.285], [9.364, 3.638, 10.284], [3.091, 3.485, 10.285], [6.166, 3.658, 10.319], [7.782, 0.885, 10.356], [4.687, 6.183, 10.347], [9.284, 7.147, 11.495], [2.959, 1.759, 11.734], [5.193, 4.649, 12.175], [10.01, 4.224, 12.368], [7.781, 0.68, 12.52], [5.266, 7.32, 13.593], [7.767, 3.229, 13.594], [3.058, 3.411, 13.625], [10.099, 7.262, 13.754], [7.68, 5.958, 14.282], [5.355, 1.96, 14.302], [12.391, 5.982, 14.351], [10.087, 1.881, 14.399], [5.399, 4.6, 15.19], [10.044, 4.619, 15.256], [3.081, 0.575, 15.217], [7.7, 0.606, 15.305], [5.394, 7.288, 16.15], [3.067, 3.269, 16.205], [10.031, 7.313, 16.231], [7.723, 3.281, 16.154], [7.712, 5.957, 17.072], [5.397, 1.939, 17.089], [12.382, 5.96, 17.112], [10.054, 1.926, 17.13], [7.736, 0.592, 17.98], [10.042, 4.602, 17.965], [3.044, 0.581, 17.949], [5.401, 4.62, 17.943], [5.392, 7.31, 18.951], [3.062, 3.27, 18.955], [10.049, 7.311, 18.867], [7.725, 3.271, 18.956], [5.391, 1.953, 19.811], [7.7, 5.951, 19.804], [10.051, 1.926, 19.878], [12.405, 5.949, 19.813], [7.739, 0.593, 20.705], [10.05, 4.595, 20.702], [3.046, 0.594, 20.695], [5.393, 4.618, 20.731]]}}], "notes_on_the_results": {"notes": ["the search could add or remove atoms at the chemical potentials given, as if from a reservoir, and the interface energy includes what that gained; had the two crystals been their only source, with pure elements left over, the same cells would give 2.65 J/m², or less if those elements reacted in turn"]}, "run_times": ["structure search with the learned potential PET-MAD, 3 runs (171 to 216 atoms): 708 to 1,189 s each on 16 vCPUs (AMD EPYC).", "r²SCAN relaxation in our DFT code, 2 runs (171 to 216 atoms): 323 to 392 s each on 16 vCPUs (Intel Xeon).", "r²SCAN single point in our DFT code (171 atoms): 830 s on 16 vCPUs (AMD EPYC).", "r²SCAN single point in our DFT code (216 atoms): 298 s on 16 vCPUs (Intel Xeon)."]}